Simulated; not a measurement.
{"formula": "VMn2B4", "space_group": "Immm", "property": "magnetic moments under pressure", "method": {"name": "r²SCAN, from cells of slightly less and more volume with the shape and atoms relaxed, at 0 K", "program": "dft", "known_error": "In our tests of r²SCAN on three strongly magnetic metals, the net moment's fall with pressure was within 12% of the measured one in two of them, but three times too small in YFe₂, and in 29 crystals whose d ln m/d ln V was 1 or more, another meta-GGA found no magnetic order in half, and typically differed by a factor of two in the rest."}, "notes": ["The remaining notes are on the crystal's structure and ground state.", "r²SCAN can give a metal moments that are too large, or that the real one lacks, and can choose the wrong order."], "values": {"log_moment_slope_with_log_volume": 1.44, "hydrostatic_bulk_modulus_GPa": 253}, "structure": {"cell": {"a": 2.956, "b": 3.023, "c": 12.762}, "sites": [["V", "2a", 0, 0, 0], ["Mn", "4j", 0.5, 0, 0.1862], ["B", "4i", 0, 0, 0.4323], ["B", "4j", 0.5, 0, 0.3582]], "relaxed_in": "r²SCAN", "starting_structure": "a calculated one, made by putting other elements into a structure from the Materials Project or the Crystallography Open Database and relaxing it with the learned potential PET-OMat"}, "ground_state": {"method": "r²SCAN", "program": "dft", "energy_above_hull_meV_per_atom": 0, "magnetic_order": "ferromagnetic"}, "notes_on_the_results": {"notes": ["With 2% less and more volume (steps of 0.02 in ln V), and the shape and atoms relaxed, in the same magnetic order, the pressure changes by +5.30 and −4.81 GPa, which is a bulk modulus of 253 GPa. Each 1% of volume changes a by 0.28%, b by 0.40% and c by 0.32%.", "The integral of the spin density's size, which is 0.79 μB per atom, changes by −2.84% when squeezed and by +2.93% when stretched, so d ln m/d ln V is 1.44. The net moment changes by −0.082 and +0.082 μB per formula unit."]}, "run_times": {"this_property": ["r²SCAN relaxation in a fixed cell, 6 runs (7 atoms, 1,600 k-points, spin-polarised): from 13 s (1 step) to 20 s (4 steps) on 16 vCPUs (AMD EPYC), summing to 1.7 min."]}}